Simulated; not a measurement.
{"formula": "C7H5FO2", "space_group": "P2_1/c", "property": "Bader charges", "method": {"name": "r²SCAN+rVV10, with Bader's analysis of the density", "program": "our DFT code", "known_error": "In our tests on over 100 crystals, our DFT code's and VASP's mean charges of an element differed by 0.01 e in the median, and by about 0.3 e at most, in perchlorates, where our DFT code's match a calculation with all the electrons."}, "notes": ["Sites are numbered by element in the order of the structure's list, and are given only where an element's atoms differ by 0.05 e or more.", "A Bader charge is not an oxidation state: in a salt it's usually smaller, and in an alloy it also counts how the atoms share the space.", "Our own script averages the atoms' charges, and gives any maximum of the density on a bond between two like atoms of a non-metal or metalloid to those atoms.", "The remaining notes are on the crystal's structure and ground state.", "In a crystal of molecules, the gap in r²SCAN+rVV10 was typically 35 to 45% narrower than by G₀W₀ in our tests."], "structure": {"cell": {"a": 3.625, "b": 6.093, "c": 26.674, "beta": 91.73}, "sites": [["C", "4e", 0.0946, 0.1715, 0.1292], ["C", "4e", 0.1655, 0.0336, 0.0893], ["C", "4e", 0.182, 0.0973, 0.177], ["C", "4e", 0.323, 0.6727, 0.5979], ["C", "4e", 0.3387, 0.606, 0.687], ["C", "4e", 0.403, 0.682, 0.0555], ["C", "4e", 0.4101, 0.7414, 0.6468], ["H", "4e", 0.0292, 0.6687, 0.8769], ["H", "4e", 0.1004, 0.0855, 0.0513], ["H", "4e", 0.3467, 0.6441, 0.9841], ["H", "4e", 0.402, 0.655, 0.7253], ["H", "4e", 0.4659, 0.0987, 0.347], ["O", "4e", 0.2783, 0.7511, 0.0116], ["O", "4e", 0.4241, 0.0082, 0.4388], ["F", "4e", 0.1089, 0.2298, 0.2161]], "relaxed_in": "r²SCAN+rVV10", "starting_structure": "a measured one from the Crystallography Open Database"}, "values": {"mean_charges_e": {"C": 0.3, "H": 0.21, "O": -1.24, "F": -0.69}, "charges_of_unlike_sites_e": {"C1": 0.03, "C2": -0.01, "C3": 0.45, "C4": 0.0, "C5": 0.02, "C6": 1.64, "C7": -0.01, "H1": 0.11, "H2": 0.11, "H3": 0.66, "H4": 0.11, "H5": 0.08}, "mean_basin_volumes_Å3": {"C": 9.5, "H": 5.2, "O": 16.6, "F": 17.0}}, "ground_state": {"method": "r²SCAN+rVV10", "program": "our DFT code", "energy_above_hull_meV_per_atom": 224, "magnetic_order": "none"}, "notes_on_the_results": {"notes": ["The basins leave out 3% of the cell, where the density is under 0.001 electrons per bohr³."]}, "run_times": {"this_property": ["Our DFT code, r²SCAN+rVV10 single point with Bader charges (60 atoms, 64 k-points): 27 s on 16 vCPUs (AMD EPYC)."]}}